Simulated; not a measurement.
{"material": "A free film of polar orthorhombic (Pca2₁) ZrO2 with (101) faces, 4 layers of cations thick, at its crystal's own lattice, with 1 × (F⁻ added on the polarisation's positive face and O replaced by F on its negative one) in the cell", "series": ["A free film of polar orthorhombic (Pca2₁) ZrO2 with (101) faces, at its crystal's own lattice, with 1 × (F⁻ added on the polarisation's positive face and O replaced by F on its negative one) in the cell. What changes is the thickness.", "A free film of polar orthorhombic (Pca2₁) ZrO2 with (101) faces, 4 layers of cations thick, at its crystal's own lattice. What changes is what cancels the polarisation's bound charge.", "A free film of a compound in the phase polar orthorhombic (Pca2₁) with (101) faces, 4 layers of cations thick, at its crystal's own lattice, with 1 × (F⁻ added on the polarisation's positive face and O replaced by F on its negative one) in the cell. What changes is the compound."], "method": "Plane-wave PAW DFT in VASP 6.6.1, with static nuclei and a 600 eV cutoff, on a neutral periodic film of Zr8O15F2 with 14 Å of vacuum and a dipole correction. It was cut from the crystal's r²SCAN+rVV10 structure (indexed on a cell of 5.273, 5.062 and 5.085 Å at 90.0°, 90.0° and 90.0°), with a face of 5.062 × 7.325 Å at 90.0°. Energies are on a 2×1 k-mesh that is shifted off Γ. Levels are on a 2×2 one with Γ, which can miss a band's edge, and so are HSE06's energies, as differences from r²SCAN+rVV10's. One-shot HSE06 is HSE06's energy and levels on r²SCAN+rVV10's orbitals, without self-consistency. There is no vibrational energy, substrate or electrode. The learned potential PET-MAD, with an electrostatic term of ours, relaxed 768 arrangements of a face on 1 cut of the crystal, with the inside held, and then 48 whole films. It also relaxed 1 start made from the forms that like films take at another thickness or strain, in a smaller cell or in a like compound. With steps from PET-MAD, r²SCAN+rVV10 relaxed 3 structures, and this is the lowest that keeps the phase. The others ended +0.00 and +0.19 eV from it. No larger cell was searched, and no other phase unless this film or a like one fell into it. Every atom was free, with no symmetry. The other functionals' values are single points on that structure and on its crystal's. By our own marks, a film keeps its phase if at most a twentieth of its middle layers' bonds break, as few are new, and as vectors they lie within 0.35 Å of the crystal's on average. A bond that moves by over 1.2 Å counts as broken.", "known_errors": ["We have no measured energy for this sort of ending.", "The crystals' ionisation energies in HSE06, one-shot or self-consistent, against 9 from photoemission on oxides and GaN: 7% off on average (our mark is 10%), and 3 are too large in size; the changes between them are 71% off (mark 50%), and 24 of 27 go the right way. This missed our marks.", "A search with twice the effort, from another seed, found a lower form, by over 0.02 J/m², in 3 of 34 films with an ending or moved ions that keep their phase. The largest gain was 0.09 J/m², or 8% of their mean surface energy.", "The records give the forms so found, but a film with no such start may have missed as much.", "In PBEsol, Quantum ESPRESSO's energies for each area differ from VASP's by 1.1% on average, in 82 of our bare films.", "On average over the 319 of our bare ZrO2 films that had both, one-shot HSE06 differs from self-consistent HSE06 by 0.2% in the energy for each area, +0.05 eV (+0.6%) in the ionisation energy and +0.12 eV (+2.4%) in the gap."], "doubts": ["Some of these results are doubtful; see the notes after them."], "thickness_at_the_crystal's_density_nm": 0.73, "r²SCAN+rVV10_phase": "Of the 31 bonds that its middle has as cut, it has broken 0, and it has made 0 new. As vectors they lie 0.20 Å from the crystal's. The coordination there is 6.7. So it keeps its phase.", "energies": {"about": "The film's energy over that of its crystal and the gases, for the area of its two faces, so it's their mean. The cell takes up 2 HF and gives off 1 H2O, as free molecules at 0 K.", "surface_energy_J_per_m2": {"r²SCAN+rVV10": 1.216, "r²SCAN": 0.994, "PBEsol": 0.936, "LDA": 1.133, "one-shot HSE06": 0.895, "HSE06": 0.892, "spread_as_percent_of_the_main_value": 27}, "the_compound's_usual_phase": "monoclinic (P2₁/c)", "the_film's_energy_over_that_phase's_crystal_and_the_gases_meV_per_cation": {"r²SCAN+rVV10": 738.6, "r²SCAN": 624.9, "PBEsol": 593.6, "LDA": 695.5, "one-shot HSE06": 580.2, "HSE06": 578.9}, "its_own_crystal's_part_of_that_meV_per_cation": {"r²SCAN+rVV10": 34.8, "r²SCAN": 50.0, "PBEsol": 52.3, "LDA": 40.1, "one-shot HSE06": 62.4, "HSE06": 62.7}, "energy_of_the_change_from_the_bare_film_eV": {"for": "each pair of charges", "r²SCAN+rVV10": -3.484, "r²SCAN": -3.461, "PBEsol": -3.164, "LDA": -3.232, "one-shot HSE06": -3.358, "HSE06": -3.359, "methods_agree_on_the_sign": "yes"}}, "r²SCAN+rVV10_stress": {"about": "The film's stress beyond its crystal's, as the mean of its two faces. It's positive where a face would shrink, and x is along the cell's first axis.", "surface_stress_N_per_m": {"xx": -0.56, "yy": 2.65, "xy": -0.2}}, "r²SCAN+rVV10_polarisation": {"the_crystal's_bound_charge_by_formal_charges": "0.91 e on each face of the cell (39 μC/cm²), positive on the bottom", "opposite_charge_of_the_moved_ions_e": 1, "cations'_mean_shift_against_the_anions_along_x_y_and_the_normal_A": {"in_the_crystal": [0.0, -0.201, -0.208], "in_the_film's_middle": [0.027, -0.169, -0.223]}, "about_that_shift": "The film's is only rough, and can be about 0.1 Å off. It's taken from the anions that are bonded to its middle cations, so it weighs them unevenly and takes in the next layers too."}, "levels_eV": {"the_top's_vacuum_over_the_bottom's": {"r²SCAN+rVV10": 0.69, "r²SCAN": 0.69, "PBEsol": 0.65, "LDA": 0.65, "HSE06": 0.7}, "about_the_edges": "Against the vacuum beside each face. The film's own edges are its last filled and first empty levels, wherever in the film they lie. The crystal's edges are those of the bulk, placed by the mean potential at the middle layers' cations, so they leave out surface states and confinement.", "the_film's_own_edges": {"r²SCAN+rVV10": {"top": {"ionisation_energy": 7.51, "electron_affinity": 3.45}, "bottom": {"ionisation_energy": 6.82, "electron_affinity": 2.76}, "gap": 4.06}, "one-shot HSE06": {"top": {"ionisation_energy": 8.26, "electron_affinity": 3.0}, "bottom": {"ionisation_energy": 7.57, "electron_affinity": 2.31}, "gap": 5.26}, "HSE06": {"top": {"ionisation_energy": 8.28, "electron_affinity": 3.1}, "bottom": {"ionisation_energy": 7.57, "electron_affinity": 2.4}, "gap": 5.17}}, "the_crystal's_edges": {"r²SCAN+rVV10": {"top": {"ionisation_energy": 7.85, "electron_affinity": 3.47}, "bottom": {"ionisation_energy": 7.16, "electron_affinity": 2.78}, "gap": 4.38}, "one-shot HSE06": {"top": {"ionisation_energy": 8.6, "electron_affinity": 2.99}, "bottom": {"ionisation_energy": 7.91, "electron_affinity": 2.3}, "gap": 5.6}, "HSE06": {"top": {"ionisation_energy": 8.61, "electron_affinity": 3.11}, "bottom": {"ionisation_energy": 7.91, "electron_affinity": 2.41}, "gap": 5.5}}, "change_in_the_crystal's_ionisation_energy_from_the_bare_film_as_the_faces'_mean": {"r²SCAN+rVV10": 1.17, "one-shot HSE06": 1.17, "HSE06": 1.23, "methods_agree_on_the_sign": "yes"}}, "r²SCAN+rVV10_structure": {"about": "Coordinations are Hoppe's effective ones, with their weighted bond lengths. An anion's charge is Bader's, with its hydrogens'. A face's anions are those down to 1.2 Å under its outer layer of cations.", "space_group_within_0.05_A": "P1", "its_cut_leaves_two_like_faces": false, "the_crystal": {"coordination": 6.8, "bond_A": 2.148, "bader_charge_e": 2.68, "anions": ["4 O on 3 cations at 2.12 Å, -1.33 e", "4 O on 4 cations at 2.19 Å, -1.35 e"]}, "layers_of_cations_from_the_top": {"coordination": [5.0, 6.8, 6.6, 5.1], "bond_A": [2.058, 2.153, 2.153, 2.062], "bader_charge_e": [2.64, 2.68, 2.66, 2.64]}, "spacings_between_them_A": [1.602, 2.005, 1.61], "their_changes_from_the_crystal's_percent": [-12.4, 9.6, -12.0], "each_face's_anions_and_any_foreign_ones_inside": {"top": ["1 F on 1 cation at 1.92 Å, -0.71 e", "4 O on 3 cations at 2.13 Å, -1.32 e"], "bottom": ["1 F on 1 cation at 1.94 Å, -0.73 e", "1 O on 2 cations at 2.01 Å, -1.27 e", "3 O on 3 cations at 2.13 Å, -1.32 e"]}, "cell_A": [[5.062, 0.0, 0.0], [0.0, 7.325, 0.0], [0.0, 0.0, 22.8]], "fractional_positions": {"F": "0.8089 0.2541 0.6938; 0.0942 0.0558 0.3062", "O": "0.5017 0.5377 0.6145; 0.9897 0.5747 0.6100; 0.5613 0.0365 0.6056; 0.0743 0.2452 0.5694; 0.9591 0.8721 0.5315; 0.4558 0.7701 0.5296; 0.5288 0.2964 0.5269; 0.9099 0.5274 0.4915; 0.5662 0.0249 0.4531; 0.4428 0.5398 0.4504; 0.0823 0.1500 0.4491; 0.0716 0.8009 0.4058; 0.9172 0.4664 0.3797; 0.4602 0.2871 0.3714; 0.5265 0.7871 0.3656", "Zr": "0.7433 0.3124 0.6131; 0.7189 0.7766 0.5959; 0.2451 0.5095 0.5419; 0.2938 0.0460 0.5266; 0.7403 0.7579 0.4497; 0.7391 0.3048 0.4429; 0.2935 0.0237 0.3782; 0.2812 0.5517 0.3732"}}, "notes_on_the_results": {"doubts": ["The bare film that its change counts from is only metastable, 0.19 J/m² over one that has left the phase, in r²SCAN+rVV10.", "Its polar shift is only rough, and can be off by up to 40% of the crystal's. It's taken from its middle cations' bonded anions alone, as the film is too thin or too rearranged for their whole cages."]}, "run_times": ["a crystal's r²SCAN+rVV10 relaxation in VASP, with steps from PET-MAD, 10 runs (12 to 24 atoms): 274 to 1,537 s each on 16 vCPUs (AMD EPYC, Intel Xeon).", "a search of the faces with the learned potential PET-MAD, 5 runs (24 to 25 atoms): 128 to 318 s each on 16 vCPUs (AMD EPYC, Intel Xeon).", "a film's r²SCAN+rVV10 relaxation in VASP, with steps from PET-MAD, 5 runs (24 to 25 atoms): 404 to 897 s each on 8 vCPUs (AMD EPYC, Intel Xeon).", "a film's r²SCAN+rVV10 relaxation in VASP, with steps from PET-MAD (25 atoms): 442 s on 16 vCPUs (AMD EPYC).", "relaxations with the learned potential PET-MAD, 5 runs (24 to 25 atoms): 28 to 41 s each on 8 vCPUs (AMD EPYC, Intel Xeon).", "a film's single points in VASP, in r²SCAN+rVV10, r²SCAN, PBEsol and the LDA, with Bader's charges by critic2, 2 runs (24 to 25 atoms): 301 to 400 s each on 8 vCPUs (AMD EPYC).", "a film's one-shot HSE06 single point in VASP, after one in r²SCAN+rVV10, 2 runs (24 to 25 atoms): 212 to 312 s each on 16 vCPUs (AMD EPYC).", "a film's HSE06 single point in VASP, after one in r²SCAN+rVV10, 2 runs (24 to 25 atoms): 1,018 to 1,469 s each on 16 vCPUs (AMD EPYC, Intel Xeon).", "a crystal's single points in VASP, in r²SCAN+rVV10, r²SCAN, PBEsol and the LDA, with Bader's charges by critic2 (12 atoms): 180 s on 8 vCPUs (AMD EPYC).", "a crystal's one-shot HSE06 single point in VASP, after one in r²SCAN+rVV10, 3 runs (12 atoms): 143 to 197 s each on 8 vCPUs (AMD EPYC, Intel Xeon).", "a crystal's HSE06 single point in VASP, after one in r²SCAN+rVV10, 3 runs (12 atoms): 1,148 to 1,358 s each on 32 vCPUs (AMD EPYC).", "a crystal's single points in VASP, in r²SCAN+rVV10, r²SCAN, PBEsol and the LDA, with Bader's charges by critic2, 2 runs (12 atoms): 179 to 240 s each on 16 vCPUs (AMD EPYC).", "a crystal's r²SCAN+rVV10 relaxation in VASP, with steps from PET-MAD, 2 runs (12 atoms): 330 to 446 s each on 8 vCPUs (Intel Xeon).", "a molecule's r²SCAN+rVV10 relaxation in VASP, and its single points in the other functionals, 2 runs (2 to 3 atoms): 457 to 496 s each on 16 vCPUs (AMD EPYC)."]}